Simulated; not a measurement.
{"formula": "CdNpBr6", "space_group": "C2/m", "property": "Bader charges", "method": {"name": "r²SCAN+rVV10, with Bader's analysis of the density", "program": "our DFT code", "known_error": "In our tests on over 100 crystals, our DFT code's and VASP's mean charges of an element differed by 0.01 e in the median, and by about 0.3 e at most, in perchlorates, where our DFT code's match a calculation with all the electrons."}, "notes": ["A Bader charge is not an oxidation state: in a salt it's usually smaller, and in an alloy it also counts how the atoms share the space.", "Our own script averages the atoms' charges, and gives any maximum of the density on a bond between two like atoms of a non-metal or metalloid to those atoms.", "The values leave out spin–orbit coupling.", "The remaining notes are on the crystal's structure and ground state.", "A partly filled 5f shell has several states in r²SCAN, and a calculation can end in one that is up to 0.1 eV per atom above the lowest, with another gap and another ranking of the magnetic orders.", "The ground state's moments on neptunium are the spins alone, without the orbital moments that spin–orbit coupling brings. The real moments on neptunium, and their order, may be quite different, or they may vanish.", "r²SCAN puts the filled 5f levels of neptunium too high and the empty ones too low, so the real gap may be much wider than r²SCAN's, as it was by 1.5 to 2 eV in our tests of three dioxides.", "r²SCAN+rVV10 can choose the wrong magnetic order, or give one to a crystal that really has none."], "values": {"mean_charges_e": {"Cd": 1.1, "Np": 2.14, "Br": -0.54}, "mean_basin_volumes_Å3": {"Cd": 17.0, "Np": 19.4, "Br": 36.7}}, "structure": {"cell": {"a": 6.828, "b": 11.71, "c": 6.827, "beta": 109.44}, "sites": [["Cd", "2a", 0, 0, 0], ["Np", "2d", 0, 0.5, 0.5], ["Br", "4i", 0.2548, 0, 0.7444], ["Br", "8j", 0.2466, 0.1656, 0.2461]], "relaxed_in": "r²SCAN+rVV10", "starting_structure": "a calculated one from the Alexandria database"}, "ground_state": {"method": "r²SCAN+rVV10", "program": "our DFT code", "energy_above_hull_meV_per_atom": 20, "magnetic_order": "antiferromagnetic"}, "repeats": [{"of": "Bader's analysis", "report": ["The program critic2 divided VASP's r²SCAN+rVV10 density of our DFT code's structure among the atoms by Bader's method.", "Against our DFT code on the same structure, VASP finds a gap on the k-mesh of 1.07 eV in place of 1.54.", "Bader charges, in e, as each element's mean: Cd +1.09, Np +2.13 and Br −0.54."]}], "run_times": {"this_property": ["Our DFT code, r²SCAN+rVV10 single point with Bader charges (16 atoms, 90 k-points, spin-polarised): 1.7 min on 16 vCPUs (Intel Xeon)."]}}